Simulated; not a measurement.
{"formula": "Rb2LiLa(BO3)2", "space_group": "P2_1/c", "property": "surface energy and band edges", "of": {"face": "(1 0 -2)", "termination": "Li, with O at 0.22 Å beneath it as cut"}, "method": {"name": "r²SCAN on a slab, with HSE06 for the band edges that are marked so", "program": "dft", "known_error": "In our tests on ten faces, ionisation energies were on average 0.4 eV off in HSE06 and 0.8 in r²SCAN, and up to 1.1 and 1.7 too low (MgO), and seven faces' affinities 0.3 and 0.4 eV off on average, and up to 0.9 and 1.2; the surface energy is untested."}, "notes": ["The band edges are the crystal's own, and leave out the face's states in the gap.", "The cut breaks 11.6 Rb–O (2.91 to 3.06 Å), 4.7 La–O (2.53 to 2.59 Å) and 2.3 Li–O (1.84 Å) bonds per nm², for the two new faces together.", "The slab is bare and stoichiometric. A learned potential (PET-OMat) chose its cut and starting positions, from which r²SCAN relaxed it, with its middle held. A reconstruction may have been missed.", "The remaining notes are on the crystal's structure and ground state.", "The gap in r²SCAN is typically 20 to 30% too narrow, by our tests."], "caution": "Some of these results are doubtful; see the notes after them.", "structure": {"cell": {"a": 7.233, "b": 9.775, "c": 10.201, "beta": 90.81}, "sites": [["Rb", "4e", 0.18, 0.0774, 0.0808], ["Rb", "4e", 0.2548, 0.0895, 0.4569], ["Li", "4e", 0.0583, 0.1544, 0.756], ["La", "4e", 0.3562, 0.7336, 0.2601], ["B", "4e", 0.1765, 0.7279, 0.0048], ["B", "4e", 0.3458, 0.0659, 0.7695], ["O", "4e", 0.087, 0.6817, 0.8939], ["O", "4e", 0.0873, 0.7172, 0.61], ["O", "4e", 0.1956, 0.5152, 0.2981], ["O", "4e", 0.3177, 0.2044, 0.7473], ["O", "4e", 0.3693, 0.7196, 0.0097], ["O", "4e", 0.4805, 0.5093, 0.7423]], "relaxed_in": "r²SCAN", "starting_structure": "a measured one from the Crystallography Open Database", "slab": {"atoms": 240, "thickness_A": 21.0, "surface_cell": {"a": 9.77, "b": 17.58, "gamma": 90.0}}}, "values": {"surface_energy_J_per_m2": 0.56, "ionisation_energy_eV": 4.81, "electron_affinity_eV": 0.05, "ionisation_energy_hse06_eV": 5.61, "electron_affinity_hse06_eV": -0.21, "gap_at_face_eV": 3.61, "filled_surface_states_above_valence_top_eV": 0.47, "empty_surface_states_below_conduction_bottom_eV": 0.68, "tensile_surface_stress_averaged_over_directions_N_per_m": -0.3, "outer_atoms_move_out_from_slab_middle_A": {"Li": -0.14}}, "ground_state": {"method": "r²SCAN", "program": "dft", "energy_above_hull_meV_per_atom": 0, "magnetic_order": "none"}, "notes_on_the_results": {"notes": ["The lowest of the face's empty states lies only 0.73 eV under the vacuum level, and so may reach well outside the face."]}, "run_times": {"this_property": ["The learned potential PET-OMat, first guess at the structure, which DFT may not use (48 atoms): 18 s on 4 vCPUs (Intel Xeon).", "The learned potential PET-OMat, screening and relaxations of candidate slabs, 4 runs: from 4.0 min (at most 128 atoms, 1 face) to 20 min (at most 200 atoms, 7 faces) on 16 vCPUs (AMD EPYC), summing to 41 min.", "r²SCAN relaxation in a fixed cell, 6 runs (cell with vacuum): from 48 s (96 atoms, 6 k-points, 10 steps) to 2.7 min (240 atoms, 2 k-points, 7 steps) on 16 vCPUs, summing to 9.2 min.", "r²SCAN single point, 18 runs: from 7 s (48 atoms, 18 k-points) to 20 min (144 atoms, 48 k-points, cell with vacuum) on 16 vCPUs, summing to 52 min.", "r²SCAN single point with band energies, 4 runs: from 22 s (48 atoms, 12 k-points, bands at 1 k-point) to 4.4 min (240 atoms, 6 k-points, bands at 12 k-points, cell with vacuum) on 16 vCPUs, summing to 8.2 min.", "HSE06 single point (48 atoms, 12 k-points): 37 s on 32 vCPUs (Intel Xeon).", "HSE06 single point, 3 runs (cell with vacuum): from 1.8 min (96 atoms, 4 k-points) to 3.0 min (144 atoms, 2 k-points) on 16 vCPUs (AMD EPYC), summing to 7.0 min.", "Together these used 32 vCPU-hours.", "These runs were for 5 cuts of its faces together."]}}